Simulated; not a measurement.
{"formula": "Ni6RuCu", "space_group": "P4/mmm", "property": "magnetic ground state among collinear orders", "method": {"name": "r²SCAN", "program": "dft", "known_error": "On metals of V to Ni other than oxides and halides in our tests, it told rightly whether a magnet has a net moment or is an antiferromagnet in 82 of 96, made strong magnets' net moments 14% too large on average, and gave moments to 13 of 22 that have no magnetic order. Its competing phases and elements may have used any of our builds. Put on one zero, their energies agreed within 0.13 meV per atom in nine of ten, but about one magnetic run in fifty ended in another state."}, "notes": ["The moments are spins alone, and a site's is that within a sphere whose radius is about 0.4 of its atom's shortest bond.", "A label such as Ni1 counts that element's sites, in the structure's order.", "Moments that are too large can reverse the polarisation's sign, as they do in iron.", "In our tests r²SCAN made most magnetic metals' net moments too large, a few by over half. A weak moment can be several times too large, and even a large one may not be real."], "caution": "Some of these results are doubtful; see the notes after them.", "structure": {"cell": {"a": 3.558, "c": 7.046}, "sites": [["Ni", "1a", 0, 0, 0], ["Ni", "1b", 0, 0, 0.5], ["Ni", "4i", 0, 0.5, 0.254], ["Ru", "1c", 0.5, 0.5, 0], ["Cu", "1d", 0.5, 0.5, 0.5]], "relaxed_in": "r²SCAN", "starting_structure": "a calculated one from the Alexandria database"}, "values": {"magnetic_order": "ferromagnetic", "kind_of_order_is_decided_in_this_method": true, "net_moment_μB_per_formula_unit": 5.96, "magnetisation_T": 0.78, "site_moments_μB": {"Ni1": 0.81, "Ni2": 0.73, "Ni3": 0.8, "Ru": 1.59}, "spin_polarisation_at_fermi_level_percent": -54, "list_of_orders": [{"order": "parallel spins", "energy_meV_per_magnetic_atom": 0}, {"order": "spins opposed in all of the Ni1–Ni2 pairs at 3.52 Å and all of the Ni2–Ni2 pairs at 3.56 Å (0.2 to 0.6 μB on only 1/3 of the Ni and 0.1 μB on Ru)", "energy_meV_per_magnetic_atom": 60}, {"order": "spins opposed in all of the Ni1–Ni2 pairs at 3.52 Å and all of the Ni2–Ni2 pairs at 3.56 Å (0.2 to 0.6 μB on only 1/3 of the Ni and no moment on Ru)", "energy_meV_per_magnetic_atom": 60}]}, "ground_state": {"method": "r²SCAN", "program": "dft", "energy_above_hull_meV_per_atom": 61}, "notes_on_the_results": {"notes": ["By their coarse meshes of k-points, the list's energies can be several meV off.", "The polarisation is averaged over about 0.1 eV, and is negative since it favours the minority spin.", "This is the lowest state found from 18 collinear starts. The list's distances and energies, per Ni or Ru atom, are from rougher runs with fewer k-points, on the structure relaxed from parallel spins. With the two compared states relaxed and with the full k-points, the best other state lies 55 meV per Ni or Ru atom higher. The list leaves out further states, from +61 up.", "The ground state leaves out spin–orbit coupling, which is strong on Ru, and can change or remove the moments, and with them the order and any gap."]}}